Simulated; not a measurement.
{"formula": "TiO2", "space_group": "Pbca", "property": "surface energy and band edges", "of": {"face": "(0 1 0)", "termination": "O, with Ti at 1.09 Å beneath it as cut"}, "method": {"name": "r²SCAN on a slab, with HSE06 for the band edges that are marked so", "program": "dft", "known_error": "In our tests on ten faces, ionisation energies were on average 0.4 eV off in HSE06 and 0.8 in r²SCAN, and up to 1.1 and 1.7 too low (MgO), and seven faces' affinities 0.3 and 0.4 eV off on average, and up to 0.9 and 1.2; the surface energy is untested."}, "notes": ["The cut parts a slightly buckled plane of atoms, and a face that ends in the whole plane can have very different values.", "The cut breaks 14.3 Ti–O (1.86 Å) bonds per nm², for the two new faces together.", "The slab is bare and stoichiometric. A learned potential (PET-OMat) chose its cut and starting positions, from which r²SCAN relaxed it, with its middle held. A reconstruction may have been missed.", "The remaining notes are on the crystal's structure and ground state.", "The gap in r²SCAN is typically 20 to 30% too narrow, by our tests."], "structure": {"cell": {"a": 5.136, "b": 9.188, "c": 5.453}, "sites": [["Ti", "8c", 0.1382, 0.129, 0.0945], ["O", "8c", 0.0354, 0.7303, 0.11], ["O", "8c", 0.1829, 0.5102, 0.3509]], "relaxed_in": "r²SCAN", "starting_structure": "a measured one from the Crystallography Open Database", "slab": {"atoms": 72, "thickness_A": 27.6, "surface_cell": {"a": 5.14, "b": 5.45, "gamma": 90.0}}}, "values": {"surface_energy_J_per_m2": 1.2, "ionisation_energy_eV": 8.13, "electron_affinity_eV": 5.4, "ionisation_energy_hse06_eV": 8.91, "electron_affinity_hse06_eV": 5.04, "gap_at_face_eV": 2.74, "tensile_surface_stress_averaged_over_directions_N_per_m": -2.0, "outer_atoms_move_out_from_slab_middle_A": {"O": -0.09}}, "measured": ["Measured on TiO2 (rutile, P42/mnm): electron affinity 4 eV.", "Measured on TiO2 (rutile, P42/mnm): electron affinity 3.9 eV (approximate).", "Measured on TiO2 (phase not stated): electron affinity 4.2 eV (approximate, solar cell photoanode).", "Measured on TiO2 (phase not stated): ionisation energy 7.3 eV.", "Measured on TiO2 (brookite, Pbca): mean surface energy 1 J/m² (calorimetry)."], "ground_state": {"method": "r²SCAN", "program": "dft", "energy_above_hull_meV_per_atom": 0, "magnetic_order": "none"}, "notes_on_the_results": {"notes": ["Another cut of this face gives 1.15 J/m²."]}, "run_times": {"this_property": ["The learned potential PET-OMat, first guess at the structure, which DFT may not use (24 atoms): 9 s on 4 vCPUs (AMD EPYC).", "The learned potential PET-OMat, screening and relaxations of candidate slabs, 4 runs: from 86 s (at most 128 atoms, 1 face) to 5.1 min (at most 128 atoms, 13 faces) on 16 vCPUs (Intel Xeon), summing to 11 min.", "r²SCAN relaxation in a fixed cell, 8 runs (cell with vacuum): from 1.9 min (72 atoms, 12 k-points, 5 steps) to 29 min (120 atoms, 8 k-points, 9 steps) on 16 vCPUs, summing to 50 min.", "r²SCAN single point, 6 runs (cell with vacuum): from 26 s (48 atoms, 16 k-points) to 97 s (72 atoms, 8 k-points) on 16 vCPUs, summing to 5.4 min.", "r²SCAN single point, 9 runs: from 16 s (24 atoms, 48 k-points) to 1.9 min (48 atoms, 16 k-points, cell with vacuum) on 4 vCPUs (Intel Xeon), summing to 8.8 min.", "r²SCAN single point with band energies, 4 runs (cell with vacuum): from 1.8 min (72 atoms, 12 k-points, bands at 18 k-points) to 7.7 min (120 atoms, 8 k-points, bands at 18 k-points) on 16 vCPUs, summing to 17 min.", "r²SCAN single point with band energies, 2 runs (24 atoms, bands at 1 k-point): 15 s (32 k-points) and 16 s (54 k-points) on 4 vCPUs (Intel Xeon).", "HSE06 single point with band energies (24 atoms, 54 k-points, bands at 1 k-point): 1.7 min on 16 vCPUs (AMD EPYC).", "HSE06 single point, 4 runs (cell with vacuum): from 4.3 min (48 atoms, 9 k-points) to 23 min (72 atoms, 3 k-points) on 16 vCPUs (AMD EPYC), summing to 41 min.", "Together these used 34 vCPU-hours.", "These runs were for 4 cuts of its faces together."]}}